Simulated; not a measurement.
{"formula": "AgPSe4", "space_group": "P-1", "property": "spin–orbit splittings at the band edges", "method": {"name": "r²SCAN with spin–orbit coupling", "program": "dft", "known_error": "In our tests on 11 semiconductors with no atom heavier than tellurium, r²SCAN's split-off energies were typically 5% under the measured ones (in Carrier and Wei, arXiv:cond-mat/0403409), while its gaps are usually too narrow, and its spin splittings have had only one test against measurement (Sakano et al., arXiv:1205.3005)."}, "notes": ["The bands, and so the gap, were made self-consistent with spin–orbit coupling, with no atom moved.", "The crystal has an inversion, which with time reversal keeps every level twofold, so no band's spins are split.", "Coordinates of k are in the reciprocal axes of the conventional cell.", "The remaining notes are on the crystal's structure and ground state.", "r²SCAN+rVV10 puts Cu's and Ag's filled d levels too high, so such a compound's gap is typically 0.6 to 1.1 eV too narrow, and can close."], "caution": "The crystal's structure or ground state is in some doubt; see the notes after the results.", "structure": {"cell": {"a": 6.022, "b": 7.312, "c": 7.989, "alpha": 83.17, "beta": 97.42, "gamma": 80.21}, "sites": [["Ag", "1a", 0, 0, 0], ["Ag", "1h", 0.5, 0.5, 0.5], ["P", "2i", 0.1923, 0.7221, 0.7357], ["Se", "2i", 0.1236, 0.258, 0.1513], ["Se", "2i", 0.1448, 0.7465, 0.4561], ["Se", "2i", 0.3304, 0.9557, 0.8384], ["Se", "2i", 0.4305, 0.4494, 0.8032]], "relaxed_in": "r²SCAN+rVV10", "starting_structure": "a calculated one from the Alexandria database"}, "values": {"r²SCAN_gap_without_the_coupling_eV": 0.6, "r²SCAN_gap_with_the_coupling_eV": 0.61, "valence_top_at": "near k = (0.34, −0.09, 0.4)", "conduction_bottom_at": "near k = (0.37, 0.02, 0.02)", "valence_spin_splitting_meV": 0, "valence_spin_splitting_coefficient_α_eV_Å": 0, "conduction_spin_splitting_meV": 0, "conduction_spin_splitting_coefficient_α_eV_Å": 0}, "ground_state": {"method": "r²SCAN+rVV10", "program": "dft", "energy_above_hull_meV_per_atom": 83, "magnetic_order": "none"}, "notes_on_the_results": {"notes": ["Without the coupling, neither edge is a threefold level that lies clear of the other bands, so no split-off energy is given.", "The remaining notes are on the crystal's structure and ground state.", "The crystal's relaxation moved far from the starting structure."]}, "run_times": {"this_property": ["r²SCAN single point (12 atoms, 36 k-points): 14 s on 4 vCPUs (AMD EPYC).", "r²SCAN single point (12 atoms, 120 k-points): 12 s on 16 vCPUs (AMD EPYC).", "r²SCAN single point with band energies, 3 runs (12 atoms, 72 k-points): from 9 s (bands at 15 k-points) to 22 s (bands at 231 k-points) on 16 vCPUs (AMD EPYC), summing to 45 s.", "r²SCAN+SOC single point with band energies (12 atoms, 60 k-points, with a search for the band edges over many further k-points): 28 s on 16 vCPUs (AMD EPYC).", "Together these used 24 vCPU-minutes."]}}